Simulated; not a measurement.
{"series": "Loss of Cl from MCl3(NH2) as a radical, in the gas", "what_changes": "the central atom, M", "about": "These values are gathered from the members' own records, and the series may have further members that aren't given here. A pair of members is compared in the methods that have both. The methods disagree on it if two put it in opposite orders, each by more than any stated margin, and it's otherwise too close to tell if one is within that margin. Signs are counted likewise. A percentage is null where the mean size is within the margin. Agreement between methods doesn't show that they're right.", "quantities": [{"quantity": "the reaction's enthalpy at 298 K, in kJ/mol", "methods_and_checks": [{"for": ["TiCl3(NH2)", "ZrCl3(NH2)", "HfCl3(NH2)"], "about": "Single points, in Gaussian bases, on PBE0-D3(BJ) structures, with shared vibrational and spin–orbit terms. CCSD(T) is in a triple-zeta basis, with MP2's correction to quadruple zeta. A member may never have been made. The check that follows covers only the members that are marked as within it. On 30 measured transition metals' bond enthalpies (nearly all to F, Cl or methyl, and none of them to Zr or Hf), ωB97M-V is off by a mean of 18 kJ/mol (4.8%), and passes the marks that were set beforehand."}, {"for": ["SiCl3(NH2)", "GeCl3(NH2)", "SnCl3(NH2)"], "about": "Single points, in Gaussian bases, on PBE0-D3(BJ) structures, with shared vibrational and spin–orbit terms. CCSD(T) is in a triple-zeta basis, with MP2's correction to quadruple zeta. A member may never have been made. The check that follows covers only the members that are marked as within it. On 36 measured main-group bond enthalpies (nearly all to H, halogens or alkyls, and none of them to Ga or In), ωB97M-V is off by a mean of 10 kJ/mol (3.1%), and passes the marks that were set beforehand."}], "members": [{"member": "TiCl3(NH2)", "note": "It's within the check.", "ωB97M-V": 368.8, "PBE0-D3(BJ)": 383.3, "r²SCAN-D4": 415.0, "ωB97M(2)": 389.8, "CCSD(T)": 388.4}, {"member": "ZrCl3(NH2)", "ωB97M-V": 480.9, "PBE0-D3(BJ)": 478.2, "r²SCAN-D4": 484.3, "ωB97M(2)": 479.1, "CCSD(T)": 475.4}, {"member": "HfCl3(NH2)", "ωB97M-V": 508.6, "PBE0-D3(BJ)": 502.3, "r²SCAN-D4": 506.8, "ωB97M(2)": 506.0, "CCSD(T)": 504.6}, {"member": "SiCl3(NH2)", "note": "It's within the check.", "ωB97M-V": 471.0, "PBE0-D3(BJ)": 451.9, "r²SCAN-D4": 449.5, "ωB97M(2)": 466.4, "CCSD(T)": 460.1}, {"member": "GeCl3(NH2)", "note": "It's within the check.", "ωB97M-V": 375.0, "PBE0-D3(BJ)": 369.5, "r²SCAN-D4": 364.6, "ωB97M(2)": 381.5, "CCSD(T)": 378.3}, {"member": "SnCl3(NH2)", "note": "It's within the check.", "ωB97M-V": 353.5, "PBE0-D3(BJ)": 344.3, "r²SCAN-D4": 339.9, "ωB97M(2)": 356.2, "CCSD(T)": 350.1}], "agreement": {"margin": 4.0, "all methods": {"on_each_member's_sign": {"agree": 6, "disagree": 0}, "on_each_pair's_order": {"agree": 14, "disagree": 1}}, "PBE0-D3(BJ) against ωB97M-V": {"on_each_member's_sign": {"agree": 6, "disagree": 0}, "on_each_pair's_order": {"agree": 14, "disagree": 1}, "mean_difference": -4.72, "mean_absolute_difference_as_percent_of_the_mean_size": 2.2, "mean_absolute_difference_in_changes_between_members_as_percent_of_their_mean_size": 15.6}, "r²SCAN-D4 against ωB97M-V": {"on_each_member's_sign": {"agree": 6, "disagree": 0}, "on_each_pair's_order": {"agree": 14, "disagree": 1}, "mean_difference": 0.383, "mean_absolute_difference_as_percent_of_the_mean_size": 3.8, "mean_absolute_difference_in_changes_between_members_as_percent_of_their_mean_size": 33.0}, "ωB97M(2) against ωB97M-V": {"on_each_member's_sign": {"agree": 6, "disagree": 0}, "on_each_pair's_order": {"agree": 14, "disagree": 1}, "mean_difference": 3.53, "mean_absolute_difference_as_percent_of_the_mean_size": 1.5, "mean_absolute_difference_in_changes_between_members_as_percent_of_their_mean_size": 13.2}, "CCSD(T) against ωB97M-V": {"on_each_member's_sign": {"agree": 6, "disagree": 0}, "on_each_pair's_order": {"agree": 14, "disagree": 1}, "mean_difference": -0.15, "mean_absolute_difference_as_percent_of_the_mean_size": 1.8, "mean_absolute_difference_in_changes_between_members_as_percent_of_their_mean_size": 14.9}}}, {"quantity": "the length of the bond that breaks, in Å", "methods_and_checks": ["Relaxed in PBE0-D3(BJ), in the DFT code. On 33 measured gas-phase bond lengths, PBE0-D3(BJ) is off by a mean of 0.009 Å (0.5%), and passes the marks that were set beforehand."], "members": [{"member": "TiCl3(NH2)", "PBE0-D3(BJ)": 2.193}, {"member": "ZrCl3(NH2)", "PBE0-D3(BJ)": 2.344}, {"member": "HfCl3(NH2)", "PBE0-D3(BJ)": 2.327}, {"member": "SiCl3(NH2)", "PBE0-D3(BJ)": 2.043}, {"member": "GeCl3(NH2)", "PBE0-D3(BJ)": 2.138}, {"member": "SnCl3(NH2)", "PBE0-D3(BJ)": 2.312}]}]}